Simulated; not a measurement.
{"formula": "BSb", "space_group": "F-43m", "property": "the band gap in the modified Becke–Johnson potential, a semilocal stand-in for a hybrid", "method": {"name": "the mBJ potential, starting from the crystal as relaxed in r²SCAN", "program": "VASP 6.6.1", "run_in": "mBJ", "in_general": "Tran and Blaha's potential (2009) is made for gaps. It is self-consistent on the ground state's structure and magnetic order, without spin–orbit coupling. In our tests against measured gaps, it erred by 0.2 eV without bias for 29 common s–p semiconductors, where r²SCAN was 0.55 too low. mBJ averaged 0.7 too low for wide-gap insulators, 0.4 for empty d shells and 1.3 for copper(I). Open d shells can be far off. VASP gives the potential and its levels, and our own scripts find the band edges.", "caveats": ["The authors of mBJ fitted its two parameters to the measured band gaps of 23 solids, and this crystal may have been among them."]}, "values": {"band_gap_in_mBJ_in_eV": 1.13, "excess_of_the_least_direct_gap_over_the_band_gap_in_mBJ_in_eV": 1.95}, "structure": {"cell": {"a": 5.248}, "sites": [["B", "4a", 0, 0, 0], ["Sb", "4c", 0.25, 0.25, 0.25]], "relaxed_in": "r²SCAN", "starting_structure": "a calculated one from the Materials Project"}, "notes_on_the_results": {"notes": ["Band gap in mBJ, by VASP, on the structure that r²SCAN gave: 1.13 eV, indirect, from Γ to X. The least direct gap is 3.07 eV, at Γ.", "The potential's strength c, which follows from the cell's mean of |∇ρ|/ρ, is 1.19. Becke and Johnson's own potential has c = 1.", "Band gap in r²SCAN itself, by our DFT code in the ground state: 0.86 eV, indirect, from Γ to X."]}, "run_times": {"this_calculation": ["VASP, mBJ ground state and band-edge search (2 atoms, 8×8×8 k-mesh): 44 s on 16 vCPUs (AMD EPYC)."]}}